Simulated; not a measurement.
{"formula": "Lu2O2(O2)", "space_group": "C2/m", "property": "doping limits", "method": {"name": "r²SCAN supercells of the charged native defects, at one k-point, corrected for their size, and set against HSE06's band edges", "program": "VASP 6.6.1, with our DFT code for the band edges and the permittivity, and pydefect 0.10.1 for the correction", "known_error": "Where two crystals' limits differed by 0.75 eV or more, the one with the lower value had reached the higher measured carrier density in 26 of 26 p-type pairs, mostly against three oxides, and 36 of 47 n-type ones, and in wide gaps the limits can be too hopeful by 0.7 eV or more."}, "notes": ["The limits are from vacancies of Lu and O; the vacancy of a whole O₂ group; interstitial Lu and O; the antisites Lu on O and O on Lu. Net charges are in brackets, with any spin. The elements' usual charges are no guide here, so each is taken with its electrons paired at growing charges of both signs, up to one that is too great for it, and beyond 4 only as far as its ions' full charges lead. One that involves only Lu keeps its usual charge, though. Unpaired electrons are tried where one of those states has a level for them. A listed state needn't be the defect's stable one anywhere in the gap, and at a high charge may include carriers that the host traps beside it. A defect that rebuilds its bonds in a way that wasn't calculated may cost less, which would make a limit too hopeful. No group was calculated as an interstitial. The supercell has 72 atoms, and its images lie 9.5 Å apart. There, at one mean-value k-point, away from Γ, VASP relaxed 76 defect structures with PBEsol, and then, with r²SCAN, each defect's best at each charge that it held. A relaxation stops, often at its first step in the second functional, once it is predicted to gain under 4 meV more in the first or 8 meV in the second, and that gain is counted. One that runs out of steps may have up to 50 meV left. The size correction (after Kumagai and Oba) uses a static permittivity of 10.1 to 11.4 by axis.", "A limit is the Fermi level at which the first of these native defects costs nothing, and says nothing of whether a dopant dissolves or is shallow.", "The remaining notes are on the crystal's structure and ground state.", "The gap in r²SCAN is typically 20 to 30% too narrow, by our tests."], "caution": "Some of these results are doubtful; see the notes after them.", "values": {"host_band_gap_eV": 5.93, "p_type_limit_above_valence_band_eV": -0.06, "n_type_limit_below_conduction_band_eV": 3.17, "growth_for_these_limits": "the only one that competing phases leave", "are_only_lower_bounds": true}, "structure": {"cell": {"a": 6.762, "b": 3.577, "c": 6.035, "beta": 95.77}, "sites": [["Lu", "4i", 0.1795, 0, 0.2278], ["O", "4i", 0.1454, 0, 0.8535], ["O", "4i", 0.4042, 0, 0.5478]], "relaxed_in": "r²SCAN", "starting_structure": "a calculated one from the Alexandria database"}, "ground_state": {"method": "r²SCAN", "program": "our DFT code", "energy_above_hull_meV_per_atom": 25, "magnetic_order": "none"}, "notes_on_the_results": {"notes": ["Aligned by the mean electrostatic potential, HSE06's valence-band top lies 0.93 eV below r²SCAN's, and its conduction-band bottom 0.72 eV above r²SCAN's, whose gap is 4.28 eV with the supercell's settings. The chemical potentials are bounded by the crystal's competing phases, calculated in our DFT code with r²SCAN at 0 K, and by O₂ at 1000 K and 1 bar, with free energies from CODATA and the NIST-JANAF tables. Any lower form of its own formula is ignored. These energies put the crystal 20 meV per atom above its competing phases of other formulas, which is within the functional's error, so it is taken as level with them, which narrows the chemical potentials' range or fixes them.", "p-type limit: −0.06 eV, counted from the valence-band top into the gap, and so inside the band. Only with the Fermi level there would the O₂ vacancy (2+) cost nothing. In a gap this wide, the error in that edge leaves it open whether p-type doping is hindered. This is with chemical potentials, counted from the elements at 0 K, of −9.65 eV for Lu and 0.00 eV for O, in equilibrium with solid Lu₂O₃ from the Materials Project. By these energies the crystal can't form from O₂ at 1000 K and 1 bar (−1.10 eV for O).", "In that growth, with the Fermi level at the valence-band top, the formation energies, in the order in which the donors would pin it, are 0.12 eV for the O₂ vacancy (2+), 0.85 eV for the O vacancy (2+), 4.58 eV for interstitial Lu (3+), 8.66 eV for Lu on O (5+), 5.36 eV for Lu on O (3+), 5.34 eV for Lu on O (2+, spin 1/2), 5.60 eV for interstitial Lu (2+, spin 1/2), 3.07 eV for the O₂ vacancy (+, spin 1/2), 3.68 eV for O on Lu (+, spin 1) and 6.07 eV for Lu on O (+, spin 1). Where a defect costs more at a greater charge, by these energies it never takes that charge with the Fermi level in the gap. Around the O₂ vacancy (2+), its 6 nearest Lu (at first 2.58 to 2.79 Å away) move about 0.15 Å outwards, and its 4 nearest O (at first 2.88 Å away) move about 0.1 Å inwards, counted from where the group's middle was.", "n-type limit: 3.17 eV, counted from the conduction-band bottom into the gap. With the Fermi level there, interstitial O (2−) costs nothing. This is in the same growth.", "In that growth, with the Fermi level at the conduction-band bottom, the formation energies, in the order in which the acceptors would pin it, are −6.33 eV for interstitial O (2−), −8.70 eV for the Lu vacancy (3−), −8.56 eV for interstitial O (3−, spin 1/2), −10.61 eV for O on Lu (4−, spin 1/2), −13.20 eV for O on Lu (5−), −7.92 eV for O on Lu (3−), −10.47 eV for interstitial O (4−), −2.61 eV for interstitial O (−, spin 1/2), −7.81 eV for the O vacancy (3−, spin 1/2), −5.06 eV for the O vacancy (2−), −10.06 eV for the O vacancy (4−), −4.72 eV for the Lu vacancy (2−, spin 1/2), −9.38 eV for the O₂ vacancy (4−), −7.00 eV for the O₂ vacancy (3−, spin 1/2), −2.29 eV for the O vacancy (−, spin 1/2), −4.39 eV for the O₂ vacancy (2−), −3.97 eV for O on Lu (2−, spin 1/2), −1.50 eV for the O₂ vacancy (−, spin 1/2), −2.75 eV for Lu on O (3−), −0.13 eV for O on Lu (−, spin 1), 0.47 eV for Lu on O (2−, spin 1/2) and 3.77 eV for Lu on O (−). Interstitial O (2−) has 6 Lu at 2.34 to 2.53 Å and 8 O at 2.48 to 2.81 Å.", "HSE06 often falls short in a gap this wide. DD-RSH-CAM, a hybrid whose exact exchange follows the crystal's screening in r²SCAN, puts the band edges 7.5 eV apart, by our DFT code and without spin–orbit coupling. In oxides that is often 0.5 eV or more too wide. With its edges in place of HSE06's, the same defects would give a p-type limit of 0.99 eV and an n-type limit of 3.73 eV. In our tests on four oxides and nitrides, published n-type limits lay within about 0.2 eV of DD-RSH-CAM's, and three p-type ones between the two hybrids'.", "The O vacancy (4+), the O vacancy (+), the O vacancy (3+), the O₂ vacancy (4+), the O₂ vacancy (3+), interstitial O (2+), interstitial O (+), Lu on O (4+), O on Lu (3+) and O on Lu (2+) are left out, since each doesn't hold that charge here, and takes electrons from the valence band or from distant atoms. Whether a defect holds a charge was tested only in PBEsol or r²SCAN, so a state that is left out might be held with the Fermi level between r²SCAN's band edge and HSE06's. The p-type limit lies beyond r²SCAN's own band edge, so such a state could pin the Fermi level sooner. One of the runs for each of the O vacancy (4−), interstitial O (2−) and Lu on O (−) gave no usable energy, so a cheaper form may have been missed.", "A self-trapped hole in the perfect crystal, which isn't counted here, costs nothing with the Fermi level 0.62 eV above the valence-band top, so by this method it pins the Fermi level there first."]}, "run_times": {"this_property": ["Our DFT code, r²SCAN single point (6 atoms, 128 k-points): 6 s on 4 vCPUs (AMD EPYC).", "Our DFT code, HSE06 single point with band energies (6 atoms, 81 k-points, bands at 8 k-points): 38 s on 16 vCPUs (Intel Xeon).", "Our DFT code, r²SCAN single point with band energies (6 atoms, 256 k-points, bands at 4 k-points): 7 s on 4 vCPUs (Intel Xeon Platinum 8488C).", "Our DFT code, r²SCAN DFPT Γ-point phonons, permittivity and Born charges with their ground state (6 atoms, 128 k-points, further k-points of its own for the field's response): 11 s on 16 vCPUs (AMD EPYC).", "pydefect, finite-size charge corrections, 108 runs: 2 to 4 s each on 4 vCPUs (Intel Xeon), summing to 4.0 min.", "Our DFT code, r²SCAN DFPT permittivity and Born charges with their ground state (6 atoms, 128 k-points, further k-points of its own for the field's response): 15 s on 4 vCPUs (AMD EPYC).", "Our DFT code, RPA@r²SCAN dielectric matrix at one q-point with its ground state (6 atoms, 9 k-points, 652 empty bands, 150 eV screening cutoff): 6 s on 4 vCPUs (AMD EPYC).", "Our DFT code, DD-RSH-CAM single point (6 atoms, 81 k-points): 20 s on 16 vCPUs (AMD EPYC).", "Our DFT code, DD-RSH-CAM's screened stand-in single point with band energies, 2 runs (6 atoms, 81 k-points): 13 s (bands at 1 k-point) and 52 s (bands at 8 k-points) on 16 vCPUs.", "Its runs, timed or not, include those on the perfect crystal, and any on an element, but not those behind its hull of competing phases."]}}